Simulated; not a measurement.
{"formula": "BaTiSi3O9", "space_group": "P-6c2", "property": "formation and cohesive energy", "units": {"formation energy": "eV per atom", "cohesive energy": "eV per atom"}, "notes": ["The measured volume is a single paper's, mostly at room temperature, and other papers' can differ from it by 1 or 2%.", "These energies are for 0 K, without zero-point motion, and without spin–orbit coupling unless their method names it.", "The starting structure is a measured one from the Crystallography Open Database, with 28 atoms in the primitive cell.", "A method without structure_from relaxed the crystal itself. Its time sums all of its runs on this crystal, with any search of magnetic orders. A method with structure_from starts from that ground state, whose runs its time leaves out, and so does one with relaxed_again_from, which then relaxes the crystal by its own method. Runs on elements and free atoms, which many crystals share, are mostly left out too. Machines differ, so like runs' times can differ severalfold. K-points are counted before symmetry."], "calculated": {"the local density approximation": [{"method": "LDA", "program": "our DFT code", "notes": ["Its PAW files were made for PBE, and in tests two programs' LDA formation energies typically differed by 0.01 eV per atom, and by 0.02 in oxides."], "values": {"formation energy": -3.285}, "volume_above_measured_percent": -2.7, "vCPU_hours": 0.12, "longest_run": "Our DFT code, LDA single point (28 atoms, 144 k-points): 17 s on 4 vCPUs (AMD EPYC)"}], "GGAs": [{"method": "BLYP", "program": "our DFT code", "values": {"formation energy": -3.036}, "volume_above_measured_percent": 5.8, "vCPU_hours": 0.12, "longest_run": "Our DFT code, BLYP single point (28 atoms, 144 k-points): 20 s on 4 vCPUs (AMD EPYC)"}, {"method": "PBE", "program": "our DFT code", "values": {"formation energy": -2.935}, "volume_above_measured_percent": 3.4, "vCPU_hours": 0.11, "longest_run": "Our DFT code, PBE single point (28 atoms, 144 k-points): 19 s on 4 vCPUs (AMD EPYC)"}, {"method": "PBEsol", "program": "our DFT code", "values": {"formation energy": -3.015}, "volume_above_measured_percent": 0.2, "vCPU_hours": 0.12, "longest_run": "Our DFT code, PBEsol single point (28 atoms, 144 k-points): 18 s on 4 vCPUs (AMD EPYC)"}, {"method": "revPBE", "program": "our DFT code", "values": {"formation energy": -2.788}, "volume_above_measured_percent": 5.6, "vCPU_hours": 0.12, "longest_run": "Our DFT code, revPBE single point (28 atoms, 144 k-points): 20 s on 4 vCPUs (AMD EPYC)"}, {"method": "RPBE", "program": "our DFT code", "values": {"formation energy": -2.779}, "volume_above_measured_percent": 6.4, "vCPU_hours": 0.12, "longest_run": "Our DFT code, RPBE single point (28 atoms, 144 k-points): 21 s on 4 vCPUs (AMD EPYC)"}], "GGAs with dispersion forces": [{"method": "BEEF-vdW", "program": "VASP 6.6.1", "values": {"formation energy": -2.962}, "volume_above_measured_percent": 4.0}, {"method": "optB86b-vdW", "program": "VASP 6.6.1", "values": {"formation energy": -3.081}, "volume_above_measured_percent": 1.4}, {"method": "optB88-vdW", "program": "VASP 6.6.1", "values": {"formation energy": -3.151}, "volume_above_measured_percent": 1.9}, {"method": "PBE+D3", "program": "our DFT code", "values": {"formation energy": -2.98}, "volume_above_measured_percent": 1.5, "vCPU_hours": 0.15, "longest_run": "Our DFT code, PBE+D3 single point (28 atoms, 144 k-points): 20 s on 4 vCPUs (AMD EPYC)"}, {"method": "rev-vdW-DF2", "program": "VASP 6.6.1", "values": {"formation energy": -3.073}, "volume_above_measured_percent": 1.6}, {"method": "revPBE+D3", "program": "our DFT code", "values": {"formation energy": -2.877}, "volume_above_measured_percent": 1.8, "vCPU_hours": 0.11, "longest_run": "Our DFT code, revPBE+D3 single point (28 atoms, 144 k-points): 20 s on 4 vCPUs (AMD EPYC)"}, {"method": "rVV10", "program": "VASP 6.6.1", "values": {"formation energy": -3.076}, "volume_above_measured_percent": 3.1}, {"method": "vdW-DF-cx", "program": "VASP 6.6.1", "values": {"formation energy": -3.032}, "volume_above_measured_percent": 0.9}, {"method": "vdW-DF2", "program": "VASP 6.6.1", "values": {"formation energy": -3.159}, "volume_above_measured_percent": 6.2}, {"method": "vdW-DF3-opt2", "program": "VASP 6.6.1", "values": {"formation energy": -3.106}, "volume_above_measured_percent": 1.1}], "meta-GGAs": [{"method": "LAK", "program": "VASP 6.6.1", "values": {"formation energy": -3.21}, "volume_above_measured_percent": 1.6, "notes_on_the_results": {"notes": ["Its formation energy is from bcc Ba (space group Im-3m), ω-Ti (space group P6/mmm, ferrimagnetic in LAK, unlike the real metal; LAK puts this form 16 meV per atom lower than hcp Ti), Si (space group Fd-3m) and O₂ molecules."]}}, {"method": "MS2", "program": "VASP 6.6.1", "values": {"formation energy": -3.022}, "volume_above_measured_percent": 0.5}, {"method": "revTPSS", "program": "VASP 6.6.1", "notes": ["In our tests this functional took one or more elements, which it isn't run on, to energies that seem too low by over 0.1 eV per atom. A compound could do the same."], "values": {"formation energy": -2.989}, "volume_above_measured_percent": 2.0}, {"method": "r²SCAN", "program": "our DFT code", "values": {"formation energy": -3.201, "cohesive energy": 6.51}, "volume_above_measured_percent": 0.8, "vCPU_hours": 0.26, "longest_run": "Our DFT code, r²SCAN single point (28 atoms, 144 k-points): 35 s on 4 vCPUs (AMD EPYC)", "notes_on_the_results": {"notes": ["Its formation energy is from bcc Ba (space group Im-3m), ω-Ti (space group P6/mmm, lower in r²SCAN than its usual form), Si (space group Fd-3m) and O₂ molecules."]}}, {"method": "r²SCAN", "program": "VASP 6.6.1", "values": {"formation energy": -3.203, "cohesive energy": 6.49}, "volume_above_measured_percent": 0.7, "notes_on_the_results": {"notes": ["Its formation energy is from bcc Ba (space group Im-3m), ω-Ti (space group P6/mmm, lower in r²SCAN than its usual form), Si (space group Fd-3m) and O₂ molecules."]}}, {"method": "r²SCAN+D3", "program": "our DFT code", "values": {"formation energy": -3.225}, "volume_above_measured_percent": -0.1, "vCPU_hours": 0.19, "longest_run": "Our DFT code, r²SCAN+D3 single point (28 atoms, 48 k-points, spin-polarised): 23 s on 4 vCPUs (AMD EPYC)"}, {"method": "r²SCAN+D4", "program": "our DFT code", "values": {"formation energy": -3.238}, "volume_above_measured_percent": 0.1, "vCPU_hours": 0.2, "longest_run": "Our DFT code, r²SCAN+D4 single point (28 atoms, 144 k-points): 22 s on 4 vCPUs (AMD EPYC)"}, {"method": "r²SCAN+rVV10", "program": "our DFT code", "values": {"formation energy": -3.243, "cohesive energy": 6.62}, "volume_above_measured_percent": -0.1, "vCPU_hours": 0.24, "longest_run": "Our DFT code, r²SCAN+rVV10 single point with band energies (28 atoms, 48 k-points, bands at 48 k-points): 13 s on 16 vCPUs (AMD EPYC)", "notes_on_the_results": {"notes": ["Its formation energy is from bcc Ba (space group Im-3m), ω-Ti (space group P6/mmm, lower in r²SCAN+rVV10 than its usual form), Si (space group Fd-3m) and O₂ molecules."]}}, {"method": "SCAN", "program": "VASP 6.6.1", "values": {"formation energy": -3.229}, "volume_above_measured_percent": 0.0, "notes_on_the_results": {"notes": ["Its formation energy is from bcc Ba (space group Im-3m), ω-Ti (space group P6/mmm, ferrimagnetic in SCAN, unlike the real metal; SCAN puts this form 27 meV per atom lower than hcp Ti), Si (space group Fd-3m) and O₂ molecules."]}}], "hybrid functionals": [{"method": "B3LYP", "program": "our DFT code", "values": {}, "volume_above_measured_percent": 2.7, "vCPU_hours": 0.68, "longest_run": "Our DFT code, B3LYP relaxation (28 atoms, 18 k-points, 6 steps): 72 s on 16 vCPUs (AMD EPYC)"}, {"method": "HSE06", "program": "our DFT code", "values": {"formation energy": -3.083}, "volume_above_measured_percent": 0.6, "vCPU_hours": 0.78, "longest_run": "Our DFT code, r²SCAN single point with band energies (28 atoms, 48 k-points, bands at 48 k-points): 1.9 min on 4 vCPUs (Intel Xeon)", "notes_on_the_results": {"notes": ["Its formation energy is from bcc Ba (space group Im-3m), ω-Ti (space group P6/mmm, ferrimagnetic in the lowest state that our search found in HSE06, unlike the real metal; HSE06 puts this form 38 meV per atom lower than hcp Ti), Si (space group Fd-3m) and O₂ molecules."]}}, {"method": "HSE06+D3", "program": "our DFT code", "values": {"formation energy": -3.124}, "volume_above_measured_percent": -1.5, "vCPU_hours": 1.1, "longest_run": "Our DFT code, HSE06+D3 relaxation (28 atoms, 18 k-points, 6 steps): 2.1 min on 16 vCPUs (Intel Xeon)", "notes_on_the_results": {"notes": ["Its formation energy is from bcc Ba (space group Im-3m), ω-Ti (space group P6/mmm, ferrimagnetic in the lowest state that our search found in HSE06+D3, unlike the real metal; HSE06+D3 puts this form 37 meV per atom lower than hcp Ti), Si (space group Fd-3m) and O₂ molecules."]}}, {"method": "HSEsol", "program": "our DFT code", "values": {"formation energy": -3.163}, "volume_above_measured_percent": -1.5, "vCPU_hours": 1.3, "longest_run": "Our DFT code, HSEsol relaxation (28 atoms, 18 k-points, 6 steps): 3.2 min on 16 vCPUs (AMD EPYC)", "notes_on_the_results": {"notes": ["Its formation energy is from bcc Ba (space group Im-3m), ω-Ti (space group P6/mmm, ferrimagnetic in the lowest state that our search found in HSEsol, unlike the real metal; HSEsol puts this form 27 meV per atom lower than hcp Ti), Si (space group Fd-3m) and O₂ molecules."]}}, {"method": "PBE0", "program": "our DFT code", "values": {}, "volume_above_measured_percent": 0.5, "vCPU_hours": 0.64, "longest_run": "Our DFT code, PBE0 relaxation (28 atoms, 18 k-points, 5 steps): 49 s on 16 vCPUs (AMD EPYC)"}, {"method": "r²SCAN0", "program": "our DFT code", "values": {}, "volume_above_measured_percent": -0.9, "vCPU_hours": 0.73, "longest_run": "Our DFT code, r²SCAN0 relaxation (28 atoms, 18 k-points, 5 steps): 72 s on 16 vCPUs (AMD EPYC)"}, {"method": "r²SCANh", "program": "our DFT code", "values": {}, "volume_above_measured_percent": 0.0, "vCPU_hours": 0.54, "longest_run": "Our DFT code, r²SCANh relaxation (28 atoms, 18 k-points, 4 steps): 42 s on 16 vCPUs (AMD EPYC)"}]}, "without_a_value": [{"methods": ["AM05 in VASP"], "why": "It ran, and gave no value of this that we count. Its report says: Elemental O couldn't be calculated in AM05, so there is no formation energy."}, {"methods": ["OFR2 in VASP"], "why": "Our set-up doesn't run it."}]}